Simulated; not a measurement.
{"formula": "Li3LaSe3", "space_group": "R-3", "property": "effective masses", "method": {"name": "r²SCAN without spin–orbit coupling or phonons, as the bare bands' conductivity masses, averaged over each edge's carriers at 300 K", "program": "The DFT code and BoltzTraP2 26.3.1", "known_error": "In our tests against HSE06 with spin–orbit coupling, r²SCAN's mean masses were 8% off for the electrons of 12 semiconductors and 13% off for the holes of nine, which were mostly too light."}, "notes": ["A carrier's mass is the harmonic mean over directions.", "The distance to the next band is the least at one k-point, among the states within 0.1 eV of the edge.", "Coordinates of k are in the reciprocal axes of the conventional cell.", "The remaining notes are on the crystal's structure and ground state.", "The gap in r²SCAN is typically 20 to 30% too narrow, by our tests."], "values": {"electron_mass_mₑ": 1.4, "electron_masses_by_direction_mₑ": {"in the ab plane": 0.99, "along c": 7.8}, "electron_density_of_states_mass_mₑ": 4.5, "effective_density_of_conduction_states_at_300_K_per_cm3": 2.4e+20, "conduction_bottom_at": "zone-boundary point k = (0.5, 0, 0.5)", "distance_to_the_next_conduction_band_eV": 0.1, "hole_mass_mₑ": 1.5, "hole_masses_by_direction_mₑ": {"in the ab plane": 2.2, "along c": 0.96}, "hole_density_of_states_mass_mₑ": 2.3, "effective_density_of_valence_states_at_300_K_per_cm3": 8.7e+19, "valence_top_at": "Γ", "distance_to_the_next_valence_band_eV": 0.0}, "structure": {"cell": {"a": 7.471, "c": 20.974}, "sites": [["Li", "18f", 0.0087, 0.3111, 0.1234], ["La", "6c", 0, 0, 0.3337], ["Se", "18f", 0.0034, 0.3592, 0.9139]], "relaxed_in": "r²SCAN", "starting_structure": "a calculated one from the Alexandria database"}, "ground_state": {"method": "r²SCAN", "program": "dft", "energy_above_hull_meV_per_atom": 26, "magnetic_order": "none"}, "run_times": {"this_property": ["r²SCAN single point with band energies, 2 runs (14 atoms, 3×3×3 k-mesh): 18 s (bands at 8 k-points) and 25 s (bands at 35 k-points) on 4 vCPUs (Intel Xeon).", "r²SCAN single point with band energies, 4 runs (14 atoms, 3×3×3 k-mesh): from 15 s to 19 s (both of those: bands at 320 k-points) on 16 vCPUs (AMD EPYC), summing to 66 s.", "BoltzTraP2, band interpolation and Boltzmann transport (14 atoms, 8 bands, 536 irreducible k-points): 21 s on 4 vCPUs (AMD EPYC).", "Together these used 22 vCPU-minutes."]}}